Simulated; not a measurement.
{"formula": "YBi2FeO6", "space_group": "R3", "property": "lattice thermal conductivity", "of": {"temperature_K": 600}, "method": {"name": "the phonons' Boltzmann equation with three-phonon, four-phonon and isotope scattering but none by spins, and wave-like tunnelling between branches, on forces from r²SCAN+U", "program": "The DFT code, phono3py 4.13 and FourPhonon 1.3, with our own scripts for the force constants", "known_error": "In our tests near 300 K, some in PBEsol, crystals that were too anharmonic for this method or had imaginary modes came out at 0.3 to 4 times the measured value."}, "notes": ["The crystal is taken as perfectly ordered, and any mixing of its elements on one kind of site, as in a solid solution, would usually lower the conductivity, and greatly if their masses differ widely.", "An element's sites are numbered in the order in which the structure lists them.", "Wavevectors q are in the reciprocal axes of the conventional cell.", "The vibrations are calculated without spin–orbit coupling, which can shift them with such heavy atoms.", "The remaining notes are on the crystal's structure and ground state.", "In our tests on oxides, the gap in r²SCAN with a U missed measured ones by 0.5 eV on average, and was about as often too wide as too narrow.", "r²SCAN+U can choose the wrong magnetic order, or give one to a crystal that really has none."], "caution": "Some of these results are doubtful; see the notes after them.", "values": {"conductivity_W_per_m_K": null}, "structure": {"cell": {"a": 5.824, "c": 14.546}, "sites": [["Y", "3a", 0, 0, 0], ["Bi", "3a", 0, 0, 0.218], ["Bi", "3a", 0, 0, 0.716], ["Fe", "3a", 0, 0, 0.5039], ["O", "9b", 0.0119, 0.4272, 0.7778], ["O", "9b", 0.05, 0.763, 0.6053]], "relaxed_in": "r²SCAN+U (U = 2.5 eV on Fe)", "starting_structure": "a calculated one from the Alexandria database"}, "ground_state": {"method": "r²SCAN+U", "program": "dft", "energy_above_hull_meV_per_atom": 87, "magnetic_order": "antiferromagnetic"}, "notes_on_the_results": {"notes": ["The conductivity isn't settled, since at 600 K the calculated widths of its phonons are on average 14.4% of their frequencies, and we trust this perturbation theory only up to 8%. The fitted force constants give no imaginary phonon.", "The solution itself came to 1.28 W/(m K), as a mean over directions. That and the figures below may be far off, and count as no values. In our tests, crystals that were too anharmonic mostly came out at 0.4 to 0.9 times their measured conductivities, but CuI at 4 times. The force constants were fitted to the forces in 70 randomly displaced supercells, with Born charges found by perturbation theory with PBEsol+U, on the crystal as relaxed in that, with a U of 3.5 eV on Fe.", "By direction, the solution came to 1.32 W/(m K) in the plane of a and b, and 1.21 along c.", "The forces are those of the antiferromagnetic state that was calculated, at 0 K. Its spins then have less symmetry than the crystal, so the fit averages the force constants over their domains, and misses the harmonic forces by 0.7%. Heat that the spins carry is left out, and so is their scattering of phonons. That scattering would lower the lattice's part, above all where the spins are disordered. In our test at 300 K, MnF₂, MnO and MnTe, and NiO and Fe₂O₃ with a U, came out at 0.7 to 1.4 times their measured conductivities, but Cr₂O₃ at 3.4 times.", "The heat capacity is 2.77 MJ/(m³ K). In displacements as large as classical thermal motion's, the cubic forces are 22% of the harmonic ones. The strongest bonds set that figure, which says little of a loosely held atom. Over all the modes, most of which carry little heat, the phonons' widths are on average 14.4% of their frequencies. Four-phonon collisions make 26% of the scattering of those that carry the heat.", "Half of the heat is carried by phonons below 45 cm⁻¹, and nine tenths below 210, in a spectrum that reaches 633. Half is carried by free paths of over 4.9 nm, in modes that hold 0.73% of the heat capacity. Half is carried by phonons that are faster than 2.0 km/s, and half by those that live longer than 2.2 ps. These medians follow whichever modes still carry the heat, so more scattering can raise them.", "By frequency, in steps of 50 cm⁻¹ from zero, the shares of the heat are 61, 18, 3, 7, 4 and 2%, with 5% above 300. By branch, counted from the lowest at each wavevector, the first 6 carry 18, 31, 23, 1, 3 and 5%, and the other 24 together 20%.", "These are the 8 modes with the largest shares of the heat on this mesh of 729 wavevectors, each with its number of equivalent wavevectors, its frequency, speed and lifetime, and their joint share: branch 2 at q = (1/9, 0, 0), ×6, 18 cm⁻¹, 2.3 km/s, 13 ps, 5.4%; branch 3 at q = (1/9, 0, 0), ×6, 34 cm⁻¹, 4.5 km/s, 3.3 ps, 5.3%; branch 3 at q = (0, 0, 1/3), ×2, 31 cm⁻¹, 3.8 km/s, 11 ps, 4.9%; branch 2 at q = (1/9, 0, 1/3), ×6, 26 cm⁻¹, 2.3 km/s, 11 ps, 4.5%; branch 3 at q = (0, 1/9, 1/3), ×6, 47 cm⁻¹, 4.1 km/s, 3.5 ps, 4.2%; branch 2 at q = (0, 1/9, 1/3), ×6, 26 cm⁻¹, 2.3 km/s, 9.5 ps, 3.6%; branch 1 at q = (1/9, 0, 0), ×6, 14 cm⁻¹, 2.2 km/s, 6.5 ps, 2.4%; branch 3 at q = (1/9, 0, 1/3), ×6, 45 cm⁻¹, 3.7 km/s, 2.4 ps, 2.4%. The modes nearest Γ also stand for the longer waves that the mesh misses, so their shares, and those of the lowest frequencies, depend on the mesh. The four-phonon rates are sampled at random, so the lifetime and share of a mode that is scattered mostly that way can be far off.", "It would be 15% higher without four-phonon scattering, the same with one isotope of each element, and the same by relaxation times, which treat every collision as resisting the flow. Tunnelling between modes gives 59% of it, or 0.76 W/(m K), which is left out of the shares of the heat above. Our own correction for the longest sound waves, which phono3py's mesh samples poorly, gives 6% of the conductivity. In grains of 100 nm, whose walls scatter every phonon, it is 1.23 W/(m K), or 96% as much. That includes 0.76 W/(m K) of tunnelling, which was calculated again with the walls' scattering added to the modes' widths. Of the heat in those grains, tunnelling aside, half is carried below 46 cm⁻¹ and nine tenths below 221, and the lowest three branches carry 69%. With tunnelling, the conductivity within such a grain is 1.27 W/(m K) along a, 1.27 along b and 1.15 along c. Tunnelling isn't calculated again for the mean values without four-phonon scattering and with one isotope of each element, but is held at 0.76 W/(m K).", "By the fitted force constants, the lowest optical mode at Γ is 77 cm⁻¹, moving the atoms mostly perpendicular to c, with 86% of its kinetic energy on Bi (43% on Bi2 and 43% on Bi1); and the lowest mode of the waves that double the cell, at q = (1/2, 0, 1/2), is 37 cm⁻¹, with 69% of its kinetic energy on Bi (45% on Bi2 and 24% on Bi1), 16% on O (12% on O2) and 11% on Y. Under 40 cm⁻¹ the fit can be off by tens of cm⁻¹, and can hide a weak instability. A mode can be low because its atoms are heavy, so these shares needn't show which atom is held most loosely.", "At 600 K its phonons are strongly damped. Heat then also shifts their frequencies, which is left out, and can change the value by a third or more.", "A separate calculation of its harmonic spectrum, by frozen waves, found no imaginary mode at its own wavevectors."]}, "run_times": {"this_property": ["Drawing of randomly displaced supercells: 3 s on 4 vCPUs (AMD EPYC).", "r²SCAN+U single point, 74 runs (spin-polarised): from 12 s (60 atoms, 2×2×2 k-mesh) to 63 s (100 atoms, 3 k-points) on 16 vCPUs, summing to 41 min.", "PBEsol+U single point (20 atoms, 32 k-points, spin-polarised): 18 s on 4 vCPUs (AMD EPYC).", "PBEsol+U single point (20 atoms, 168 k-points, spin-polarised): 52 s on 16 vCPUs (AMD EPYC).", "PBEsol+U relaxation (20 atoms, 32 k-points, spin-polarised, 7 steps): 23 s on 16 vCPUs (AMD EPYC).", "PBEsol+U single point with band energies, 2 runs (20 atoms, 168 k-points, spin-polarised): 45 s (bands at 37 k-points) and 62 s (bands at 145 k-points) on 16 vCPUs (AMD EPYC).", "PBEsol+U DFPT permittivity and Born charges with their ground state (20 atoms, 60 k-points, further k-points of its own for the field's response, spin-polarised): 1.8 min on 16 vCPUs (AMD EPYC).", "phono3py and FourPhonon, phonon Boltzmann transport with three-phonon scattering and randomly sampled four-phonon processes, after a fit of force constants to given forces (10 atoms, 729 three-phonon q-points): 3.5 min on 16 vCPUs (AMD EPYC).", "Together these used 13 vCPU-hours."]}}